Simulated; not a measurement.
{"step": "RhO(chd)* → Rh(chd)* + O*", "abbreviations": {"chd": "1,3-cyclohexadiene, C6H8"}, "face": "Rh(211)", "about": "Part of a network of reactions for the thermal atomic layer deposition of Rh on itself. The slab was cut from the crystal at rev-vdW-DF2's lattice (a = 3.811 Å), and is 8.4 Å thick, with its lowest 50% of atoms held. It has (111) terraces three atoms wide, between (100) steps. In rev-vdW-DF2's tests of this slab with Cl, CO and an adatom, a finer k-mesh than the energies' moved an energy of adsorption by up to 0.02 eV (1.3%), a wider cell (where the site was the same) by 0.006 eV (0.4%), and more held layers by 0.03 eV (1.7%), where the percentages are of those energies' mean size. The clean slab has no moment in rev-vdW-DF2, but r²SCAN+rVV10 has a magnetic state that is 2 meV an atom lower, which isn't used.", "method": "Plane-wave PAW DFT in our DFT code. rev-vdW-DF2 made the structures and vibrations, from starts that learned potentials proposed, and r²SCAN+rVV10, optB88-vdW and RPBE are single points on those structures. optB88-vdW is close kin to rev-vdW-DF2, so their agreement shows little, and RPBE has no dispersion, so it binds large fragments too weakly. A star marks what is adsorbed. Each fragment is alone in its cell on a clean face, where a film that grows is crowded and rough. Energies are electronic, with no zero-point energy unless they say so. The slab is Rh72, with its lowest 36 atoms held, in a cell of 1.07 nm² by 25 Å, with a dipole correction. Its k-mesh is 2×2 shifted for structures and 3×3 for energies, which are extrapolated from a Gaussian smearing of 0.2 eV. Each energy had a search for lower electronic states. rev-vdW-DF2's also tested for a magnet, and the other methods have spin only where it found one. Wavenumbers are with the slab held still, so by the reduced mass the stretch of a bond to one of its atoms is too low, by up to about half where that atom is much the lighter. Reactants and products are each at their lowest found, and apart, from runs that aren't among those timed here. Atoms count as bonded within 1.22 times the sum of their covalent radii plus 0.1 Å, and hollows of different stacking aren't told apart.", "search": "The learned potential PET-MAD began 18 scans and 40 guesses with the bonds half made, and refined the lowest, which it also tried at 24 other places. Another learned potential climbed from 32 copies of the lowest tops. DFT tried 4 of the lowest paths, and a lower one may exist. Moves between sites and conformers are taken to be faster than the step. One calculator jumped between all these structures, which is the likely cause of any warning on its trajectory's energy.", "known_errors": ["Against 15 barriers of small molecules on Ru, Rh, Ir and NiAl, derived from measurements (three are those of functionals that match molecular beams, one of them RPBE), the mean absolute error was 0.41 eV (46% of the mean size) in rev-vdW-DF2, 0.50 (55%) in r²SCAN+rVV10, 0.35 (39%) in optB88-vdW and 0.16 (18%) in RPBE. On average rev-vdW-DF2 put the 7 from the gas 0.56 eV (77%) too low, the 5 splittings on the surface 0.29 eV (31%) too low and the 3 recombinations 0.28 eV (22%) too high. In rev-vdW-DF2, 29 differences between them of over 0.2 eV (0.87 on average) were 58% off, and 86% had the right sign. So rev-vdW-DF2 missed our pass mark (0.2 eV and 25%, with differences under 50% off and 85% right in sign). RPBE met it. Trends between faces are barely tested. No measured case had a halogen, a precursor or a large ligand, or was on Mo or a silicide.", "In all 26 whole reactions that were checked against tabulated enthalpies (of metal halides, carbonyls and RuO₄), all four methods put the way from the gaseous precursor to the film too far uphill, by a mean 1.6 to 1.9 eV a molecule (47% to 57% of the mean size). Their spread doesn't show this error, and how it's shared among the steps is unknown.", "A random 162 steps were searched again on PET-MAD alone, about three times as hard and from another seed. In rev-vdW-DF2 its top was over 0.1 eV lower (about 14% of a typical barrier) in 24, and that much higher in 11. Only 10 of the lower ones were converged saddles that lead to the products, and those were at most 0.5 eV lower.", "As a test of the program alone, VASP made r²SCAN+rVV10 single points on the same structures for 1099 steps of smaller fragments without spin. Its barriers differed from our DFT code's by a mean 0.004 eV (0.6% of their mean size), and by at most 0.03."], "outcome": "The top is a saddle that was converged on DFT's forces, with a negative curvature along its mode. DFT relaxations from its two sides gave the structures before and after it. Those could stop at 0.05 eV/Å, so either may be a shelf and no true minimum.", "top_above_the_reactants_eV": {"rev-vdW-DF2": 0.15, "r²SCAN+rVV10": 0.14, "optB88-vdW": 0.13, "RPBE": 0.21, "range": "0.08 eV, 51% of their mean size (0.02 eV without RPBE)"}, "reaction_energy_eV": {"rev-vdW-DF2": -0.38, "r²SCAN+rVV10": -0.38, "optB88-vdW": -0.38, "RPBE": -0.47, "range": "0.09 eV, 22% of their mean size (0.00 eV without RPBE)", "signs": "agree"}, "rates": {"about": "By transition-state theory, at kT/h over the highest in free energy of the top and the two sides, with no tunnelling, diffusion or count of equivalent paths. Where two fragments meet, a constant is per site, and is to be multiplied by both coverages. The adsorbate's atoms vibrate harmonically on a rigid slab, with imaginary modes and those under 50 cm⁻¹ raised to that, which understates the entropy of what is loosely bound.", "°C": [200, 300, 400], "forward": {"rev-vdW-DF2_zero_point_change_to_the_top_eV": -0.04, "rev-vdW-DF2_prefactor_over_the_top_at_300_°C_per_s": "3.3e+12", "log10_rate_constant_per_s": {"rev-vdW-DF2": [11.4, 11.6, 11.7], "r²SCAN+rVV10": [11.5, 11.7, 11.9], "optB88-vdW": [11.5, 11.7, 11.9], "RPBE": [10.7, 11.0, 11.3], "range": [0.8, 0.7, 0.6], "range_without_RPBE": [0.1, 0.1, 0.2]}}, "backward": {"rev-vdW-DF2_zero_point_change_to_the_top_eV": -0.02, "rev-vdW-DF2_prefactor_over_the_top_at_300_°C_per_s": "4.6e+12", "log10_rate_constant_per_s": {"rev-vdW-DF2": [7.2, 8.2, 8.9], "r²SCAN+rVV10": [7.3, 8.3, 9.0], "optB88-vdW": [7.4, 8.3, 9.0], "RPBE": [5.6, 6.9, 7.8], "range": [1.8, 1.4, 1.2], "range_without_RPBE": [0.2, 0.1, 0.1]}}}, "in_rev-vdW-DF2": {"apart": {"RhO(chd)*": "Rh to 5 Rh; C to 1 Rh (×3); O to 1 Rh", "Rh(chd)*": "Rh to 5 Rh; C to 1 Rh (×2)", "O*": "O to 2 Rh"}, "along_the_path": {"before": {"eV_against_the_top_on_the_structures_mesh": -0.02, "parting_Rh1–O16_Å": 2.13, "bonded": "Rh to 5 Rh; C to 1 Rh (×2); O to 2 Rh"}, "top": {"eV_against_the_top_on_the_structures_mesh": 0.0, "parting_Rh1–O16_Å": 2.36, "bonded": "Rh to 5 Rh; C to 1 Rh (×2); O to 2 Rh"}, "after": {"eV_against_the_top_on_the_structures_mesh": -0.16, "parting_Rh1–O16_Å": 3.02, "bonded": "Rh to 5 Rh; C to 1 Rh (×2); O to 3 Rh"}}, "at_the_top": {"bonds_to_the_slab_Å": {"Rh1–Rh(s)": [2.58, 2.63, 2.66, 2.67, 2.69], "C2–Rh(s)": [2.13], "C14–Rh(s)": [2.13], "O16–Rh(s)": [1.99, 2.03]}, "own_bonds_Å": {"Rh1–C4": 2.22, "C2–C4": 1.46, "Rh1–C6": 2.18, "C4–C6": 1.42, "C6–C8": 1.51, "C8–C11": 1.53, "C2–C14": 1.46, "C11–C14": 1.52, "Rh1–O16": 2.36}, "bader_charge_e": -0.64, "bader_charges_e": {"Rh1": 0.25, "C2": -0.09, "C4": -0.09, "C6": -0.08, "C8": 0.03, "C11": 0.05, "C14": -0.1, "O16": -0.79}, "work_function_eV": {"clean": 5.15, "with_it": 4.4}, "d_band_centre_of_the_bonded_atoms_when_clean_eV": -1.75, "largest_move_of_a_slab_atom_Å": 0.12, "wavenumbers_cm-1": "124i 69 87 105 122 140 165 192 224 316 324 361 390 465 493 513 551 691 741 755 811 847 869 886 901 960 990 1049 1082 1104 1131 1195 1232 1279 1308 1333 1341 1357 1406 1431 2550 2848 2867 2954 2972 3004 3033 3047", "structure_Å": "Rh1 0.00 0.00 0.80; C2 -2.76 -0.33 2.16; H3 -3.23 -1.26 2.48; C4 -1.36 -0.15 2.55; H5 -0.89 -0.97 3.10; C6 -0.74 1.12 2.51; H7 0.17 1.28 3.10; C8 -1.56 2.34 2.18; H9 -1.17 3.22 2.71; H10 -1.46 2.59 1.09; C11 -3.05 2.17 2.48; H12 -3.62 3.02 2.06; H13 -3.20 2.21 3.58; C14 -3.63 0.84 2.01; H15 -4.66 0.65 2.40; O16 2.21 0.82 0.84; Rh(s) -1.09 0.94 -1.41; Rh(s) 1.00 -0.82 -1.44; Rh(s) 1.32 1.79 -0.65; Rh(s) -2.47 -0.80 0.10; Rh(s) -0.39 -2.52 0.01; Rh(s) -4.55 0.87 0.09; Rh(s) 3.40 0.05 -0.61"}}, "doubts": ["Some of these results are doubtful; see the notes after them."], "notes_on_the_results": {"doubts": ["RhO(chd)* has a ring that lies on the slab, and holds its Rh by only one carbon, so it's well on the way to splitting."]}, "run_times": ["a search for a fragment's poses with the learned potential PET-MAD (88 atoms): 1,114 s on 16 vCPUs (Intel Xeon).", "a search for a step's saddles with the learned potential PET-MAD (88 atoms): 483 s on 16 vCPUs (AMD EPYC).", "rev-vdW-DF2 search for a saddle and its ends in our DFT code, with the learned potential PET-MAD choosing the steps, 2 runs (88 atoms): 830 to 1,130 s each on 16 vCPUs (AMD EPYC, Intel Xeon).", "rev-vdW-DF2 relaxation of a slab in our DFT code (72 atoms): 34 s on 16 vCPUs (AMD EPYC).", "rev-vdW-DF2 single point on a slab in our DFT code, with a search for lower electronic states, 3 runs (72 to 88 atoms): 25 to 363 s each on 16 vCPUs (AMD EPYC).", "r²SCAN+rVV10 single point on a slab in our DFT code, with a search for lower electronic states, 2 runs (72 to 88 atoms): 122 to 211 s each on 16 vCPUs (AMD EPYC).", "optB88-vdW single point on a slab in our DFT code, with a search for lower electronic states, 2 runs (72 to 88 atoms): 38 to 81 s each on 16 vCPUs (AMD EPYC).", "RPBE single point on a slab in our DFT code, with a search for lower electronic states, 2 runs (72 to 88 atoms): 29 to 45 s each on 16 vCPUs (AMD EPYC).", "searches for saddles and their ends with a learned potential, and not DFT (88 atoms): 43 s on one shared H100.", "rev-vdW-DF2 force constants of an adsorbate by finite differences in our DFT code, 3 runs (88 atoms): 628 to 981 s each on 16 vCPUs (AMD EPYC)."]}